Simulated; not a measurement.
{"formula": "AgAlTe1.792S0.208", "space_group": "I-42d", "property": "random alloy", "of": {"alloy": "AgAl(Te1-xSx)2", "x": 0.104}, "method": {"name": "r²SCAN+rVV10 on a special quasirandom cell of 96 atoms, at 0 K and without the entropy of mixing; the gap is HSE06's without spin–orbit coupling, self-consistent on one k-point, plus what a dense mesh adds in the end members, and with degenerate band edges averaged", "program": "The DFT code, and icet 4.0 for the arrangement", "known_error": "In our tests on 14 alloys of tetrahedral semiconductors, the gap (with spin–orbit coupling, where that was calculated) was on average 0.2 eV narrower than the measured one (mostly at low temperature); and outside the nitrides the bowing was on average 0.1 eV off, and usually too small."}, "notes": ["The distances are means over each shared site's 4 nearest atoms.", "The formation energy is relative to fcc Ag, fcc Al, trigonal Te and orthorhombic S₈."], "values": {"band_gap_eV": 2.04, "band_gap_with_spin_orbit_eV": 1.91, "gap_type": "direct", "valence_top_at": "Γ", "conduction_bottom_at": "Γ", "bowing_at_this_x_eV": 2.01, "bowing_with_spin_orbit_eV": 1.92, "end_members_gaps_in_this_structure_eV": {"AgAlTe2": 2.12, "AgAlS2": 3.19}, "mixing_energy_meV_per_atom": 13.7, "interaction_parameter_eV_per_shared_site": 0.293, "formation_energy_eV_per_atom": -0.437, "density_g_per_cm3": 5.28, "volume_Å3_per_atom": 29.12, "volume_above_vegards_law_percent": -0.1, "mean_nearest_neighbour_distances_Å": {"Ag–Te": 2.78, "Ag–S": 2.59, "Al–Te": 2.62, "Al–S": 2.3}}, "structure": {"cell": {"a": 6.274, "c": 11.838}, "sites": [["Ag", "4a", 0, 0, 0], ["Al", "4b", 0, 0, 0.5], [{"Te": 0.896, "S": 0.104}, "8d", 0.273, 0.25, 0.125]], "relaxed_in": "r²SCAN+rVV10", "starting_structure": "one between the relaxed AgAlTe2 and AgAlS2, both begun in the structure of AgAlTe2, which is a measured one from the Crystallography Open Database"}, "ground_state": {"method": "r²SCAN+rVV10", "program": "dft", "energy_above_hull_meV_per_atom": 20}, "notes_on_the_results": {"notes": ["The gap with spin–orbit coupling is HSE06's, less the 0.13 eV that the coupling takes from r²SCAN+rVV10's gap in this cell.", "Among measured and predicted phases the hull is of AgAlTe2 (I-42d), Al2S3 (I4_1/amd) and Ag2Te (P2_1/c), and lies 6 meV per atom below the end members in this structure, from which the mixing energy is taken.", "The structure is the supercell's average, in AgAlTe2's symmetry, and the atoms lie up to 0.44 Å from its sites. A learned potential took the relaxation's first steps, and DFT finished it."]}, "run_times": {"this_property": ["r²SCAN+rVV10 single point, 3 runs (8 atoms): from 4 s (3×3×3 k-mesh) to 10 s (36 k-points, spin-polarised) on 4 vCPUs (AMD EPYC), summing to 22 s.", "r²SCAN+rVV10 relaxation (8 atoms, 36 k-points, 5 steps): 13 s on 4 vCPUs (Intel Xeon).", "r²SCAN+rVV10 single point with band energies, 2 runs (8 atoms, 36 k-points): 5 s (bands at 3 k-points) and 12 s (bands at 49 k-points) on 4 vCPUs (AMD EPYC).", "r²SCAN+rVV10+SOC single point with band energies (8 atoms, 3×3×3 k-mesh, bands at 8 k-points): 13 s on 4 vCPUs (AMD EPYC).", "r²SCAN+rVV10+SOC single point with band energies (8 atoms, 3×3×3 k-mesh, with a search for the band edges over many further k-points): 25 s on 16 vCPUs (Intel Xeon).", "The learned potential PET-MAD, first guess at the structure, which DFT may not use (8 atoms): 15 s on 4 vCPUs (AMD EPYC).", "r²SCAN+rVV10 single point, 4 runs (8 atoms): from 8 s (245 k-points) to 29 s (96 k-points) on 4 vCPUs (Intel Xeon), summing to 73 s.", "r²SCAN+rVV10 relaxation (8 atoms, 75 k-points, 5 steps): 20 s on 4 vCPUs (Intel Xeon).", "r²SCAN+rVV10 relaxation (96 atoms, 2×2×2 k-mesh, 5 steps): 4.2 min on 16 vCPUs (Intel Xeon).", "r²SCAN+rVV10 single point with band energies, 4 runs (8 atoms): from 6 s (75 k-points, bands at 25 k-points) to 17 s (12 k-points, bands at 5 k-points) on 4 vCPUs (Intel Xeon), summing to 42 s.", "r²SCAN+rVV10 single point with band energies (96 atoms, 1 k-point, bands at 1 k-point): 38 s on 16 vCPUs (Intel Xeon).", "The learned potential PET-MAD, relaxations of the shaken end members, with the choice of their supercell (96 atoms): 33 s on 4 vCPUs (Intel Xeon).", "HSE06 single point with band energies, 4 runs (8 atoms, bands at 5 k-points): from 23 s (12 k-points) to 50 s (75 k-points) on 16 vCPUs (Intel Xeon), summing to 2.2 min.", "icet and the learned potential PET-MAD, search for a special quasirandom structure, and its relaxation to start DFT from (96 atoms): 50 s on 4 vCPUs (Intel Xeon).", "r²SCAN+rVV10+SOC single point with band energies, 2 runs (8 atoms, 12 k-points, bands at 5 k-points): 28 to 56 s each on 4 vCPUs (Intel Xeon).", "r²SCAN+rVV10+SOC single point with band energies (96 atoms, 1 k-point, bands at 1 k-point): 3.3 min on 16 vCPUs (Intel Xeon).", "HSE06 single point with unfolded bands (96 atoms, 1 k-point, bands at 1 k-point): 38 min on 32 vCPUs (Intel Xeon).", "Together these used 24 vCPU-hours.", "Of these, the runs added for a random alloy's supercell (methods run: r²SCAN+rVV10, a learned potential, HSE06, r²SCAN+rVV10+SOC) used 24 vCPU-hours.", "A calculation may also rest on runs that weren't added for it.", "Its runs, timed or not, include those on its pure end members."]}}